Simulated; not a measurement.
{"formula": "CsSnCl3", "space_group": "Pm-3m", "property": "relaxed structure and ground state", "method": {"name": "rVV10", "program": "VASP 6.6.1", "in_general": "The crystal is relaxed with density functional theory in VASP, a plane-wave PAW code, using rVV10, a nonlocal van der Waals functional, with spin. DFT starts from a learned potential's guess (PET-MAD or PET-OMat) where that lies near the starting structure, and from the starting structure too where the guess goes far. A few collinear magnetic orders are tried wherever a moment survives, and the relaxation keeps the starting symmetry unless such an order lowers it. All this is at 0 K, for perfectly ordered crystals, without zero-point energy, spin–orbit coupling or a Hubbard U. VASP gives the energies, forces and stresses, and our own optimiser moves the atoms and the cell, with the stress corrected for the finite cutoff."}, "values": {"volume_Å3_per_atom": 34.67, "density_g_per_cm3": 3.43, "formation_energy_eV_per_atom": -1.654, "band_gap_eV": 0.85, "least_direct_gap_eV": 0.85, "magnetic_order": "none"}, "structure": {"cell": {"a": 5.576}, "sites": [["Cs", "1a", 0, 0, 0], ["Sn", "1b", 0.5, 0.5, 0.5], ["Cl", "3c", 0, 0.5, 0.5]], "relaxed_in": "rVV10", "starting_structure": "a calculated one from the Materials Project", "before_relaxation": {"space_group": "Pm-3m", "cell": {"a": 5.565}, "sites": [["Cs", "1a", 0, 0, 0], ["Sn", "1b", 0.5, 0.5, 0.5], ["Cl", "3c", 0, 0.5, 0.5]]}}, "notes_on_the_results": {"notes": ["Relaxed CsSnCl₃: space group Pm-3m, 5 atoms in the primitive cell, 34.67 Å³ per atom, 3.43 g/cm³", "Neighbours: Cs has 12 Cl at 3.94 Å [CsCl₁₂ cuboctahedron]. Sn has 6 Cl at 2.79 Å [SnCl₆ octahedron]. Cl has 2 Sn at 2.79 Å (180° apart) and 4 Cs at 3.94 Å.", "Formation energy: −1.654 eV per atom, from bcc Cs (space group Im-3m), grey Sn (space group Fd-3m) and Cl₂ molecules.", "Magnetism: no moments survive from a start with parallel spins.", "Band gap (rVV10): 0.85 eV, direct, at R."]}, "run_times": {"this_calculation": ["VASP, rVV10 single point (5 atoms, 32 k-points, spin-polarised, light settings): 26 s on 16 vCPUs (Intel Xeon).", "The learned potential PET-OMat, finite-difference Hessian to precondition DFT's relaxation, 3 runs (5 atoms): 5 to 13 s each on 4 vCPUs (AMD EPYC), summing to 25 s.", "VASP, rVV10 relaxation, 3 runs (5 atoms): from 53 s (54 k-points, 3 steps) to 1.9 min (108 k-points, 3 steps) on 16 vCPUs, summing to 4.0 min.", "VASP, rVV10 single point with band energies (5 atoms, 54 k-points, bands at 48 k-points): 26 s on 16 vCPUs (Intel Xeon).", "Together these used 79 vCPU-minutes."]}}